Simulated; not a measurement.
{"material": "amorphous Hf₀.₈Al₀.₂O₁.₉ on monolayer MoTe₂", "family": "amorphous insulators on monolayer channels", "design": {"channel": "MoTe2", "host": "Hf", "guest": "Al", "share": 0.2, "nitrogen": 0}, "what": "one cell of amorphous Hf₀.₈Al₀.₂O₁.₉", "formula": "Al8Hf32O76", "method": "Quenched from the melt with the learned potential PET-MAD, which also gave the vibrations, and relaxed with its cell in r²SCAN (our DFT code). The gap with vibrations is from one snapshot, so its difference from the gap at rest is noisy. A gap is at Γ. It passes over one filled level for every 20 anions, and up to as many empty ones that are spread over fewer than ten atoms. The optical permittivity is from r²SCAN in VASP.", "check_against_measurements": {"summary": "This method failed its check, against 20 barriers for holes by photoemission on MoS₂ and WS₂ of one or more layers. A change of insulator was 1.31 eV off (root mean square), where 0.5 was allowed and predicting no change gives 1.28. The values were 1.0 eV off, and the worst, one each of TiO₂ and ZnO, 2.5 eV. Three changes of channel on silica were 0.95 eV off, against 0.57. Six conduction edges by internal photoemission were from 0.4 eV too low to 1.4 eV too high. These figures are from before hydrogen was tethered to the anions in the melt. The channel's gap, which the barrier for electrons subtracts, is unchecked, as are the density, the permittivity and the bonds.", "properties": {}}, "caveats": ["By our own rule, a cell is partly crystallised if its cations' strongest Bragg peak is over half a perfect crystal's. Glassy ones have 0.15 to 0.4 of it, and some lie between.", "The hybrid's gaps of these glasses can miss those of real films by about 2 eV either way. Silica's is 9.9 eV against a measured 8.9 (Afanas'ev and Stesmans, 2000)."], "quench_ps": 13.8, "partly_crystallised": false, "density_g_cm3": 7.94, "optical_permittivity_zz": 3.74, "gap_ev": {"r2scan": 4.674, "hse06": 5.77, "dielectric_dependent_pbe0": 6.694, "dielectric_dependent_pbe0_with_vibrations": 6.729}, "cations": {"Al": {"anions_around": 4.5, "median_bond_angstrom": 1.79}, "Hf": {"anions_around": 6.344, "median_bond_angstrom": 2.113}}, "largest_force_left_ev_angstrom": 0.043, "structure_from_learned_potential": {"lattice_angstrom": [[11.472, 0.0, 0.0], [0.0, 11.472, 0.0], [0.0, 0.0, 11.472]], "sites_fractional": [["O", 0.1524, 0.9113, 0.6836], ["Hf", 0.1112, 0.095, 0.6724], ["O", 0.2647, 0.0584, 0.57], ["Hf", 0.9677, 0.1857, 0.0959], ["Hf", 0.9309, 0.8458, 0.0821], ["O", 0.7151, 0.4523, 0.353], ["O", 0.8218, 0.673, 0.4331], ["Hf", 0.8098, 0.3917, 0.9242], ["Al", 0.4338, 0.386, 0.552], ["O", 0.7011, 0.074, 0.8664], ["O", 0.3121, 0.2937, 0.9945], ["O", 0.2803, 0.4137, 0.7979], ["O", 0.4842, 0.4466, 0.9424], ["O", 0.3033, 0.6379, 0.8934], ["Hf", 0.3499, 0.2351, 0.8132], ["O", 0.507, 0.8916, 0.0012], ["O", 0.9656, 0.693, 0.0056], ["Hf", 0.6789, 0.0753, 0.2516], ["O", 0.1386, 0.5411, 0.0162], ["O", 0.0862, 0.6981, 0.7918], ["O", 0.0635, 0.6642, 0.4664], ["Hf", 0.7107, 0.4474, 0.6379], ["O", 0.9464, 0.2235, 0.2617], ["Hf", 0.2509, 0.5331, 0.6683], ["O", 0.3454, 0.0602, 0.0923], ["O", 0.7999, 0.3227, 0.7361], ["Hf", 0.9885, 0.3399, 0.6089], ["Al", 0.713, 0.149, 0.0039], ["O", 0.8578, 0.4561, 0.5406], ["Hf", 0.5616, 0.3691, 0.3322], ["O", 0.8062, 0.1031, 0.1242], ["Al", 0.5441, 0.3761, 0.0689], ["Hf", 0.4162, 0.1219, 0.4896], ["O", 0.013, 0.991, 0.0293], ["O", 0.4706, 0.2932, 0.1811], ["Hf", 0.9731, 0.5276, 0.093], ["O", 0.8758, 0.2245, 0.5146], ["O", 0.5942, 0.3716, 0.5437], ["O", 0.0724, 0.4913, 0.6704], ["O", 0.456, 0.7665, 0.5349], ["Hf", 0.9479, 0.559, 0.3997], ["O", 0.5057, 0.6674, 0.7811], ["Hf", 0.4184, 0.7793, 0.8941], ["O", 0.0279, 0.6189, 0.2451], ["Hf", 0.8653, 0.0379, 0.5248], ["O", 0.4641, 0.5039, 0.3884], ["Hf", 0.7898, 0.8157, 0.3382], ["Hf", 0.2986, 0.4718, 0.9722], ["O", 0.8878, 0.4652, 0.2493], ["O", 0.2215, 0.3623, 0.2432], ["O", 0.1752, 0.9395, 0.253], ["O", 0.1415, 0.1493, 0.1154], ["Hf", 0.7644, 0.7561, 0.6036], ["Hf", 0.196, 0.3283, 0.4102], ["O", 0.5342, 0.0545, 0.364], ["O", 0.6855, 0.492, 0.8182], ["O", 0.7653, 0.852, 0.0407], ["O", 0.9654, 0.3557, 0.0513], ["O", 0.1313, 0.2465, 0.5614], ["Hf", 0.0635, 0.7777, 0.6101], ["O", 0.1538, 0.8508, 0.4657], ["O", 0.6687, 0.838, 0.4709], ["O", 0.0036, 0.2291, 0.7417], ["O", 0.426, 0.2876, 0.4258], ["O", 0.9426, 0.8411, 0.2563], ["O", 0.3609, 0.5333, 0.1183], ["O", 0.2626, 0.1631, 0.3496], ["O", 0.1219, 0.7986, 0.1113], ["O", 0.0311, 0.3951, 0.4256], ["Hf", 0.5156, 0.8711, 0.3895], ["Hf", 0.1206, 0.7613, 0.3042], ["Hf", 0.4055, 0.604, 0.2631], ["O", 0.5901, 0.4771, 0.1781], ["O", 0.468, 0.1093, 0.8686], ["O", 0.4923, 0.7553, 0.252], ["O", 0.2653, 0.6789, 0.3128], ["O", 0.7318, 0.6846, 0.2168], ["O", 0.6547, 0.6151, 0.6051], ["Al", 0.5659, 0.564, 0.8808], ["Hf", 0.3223, 0.8767, 0.607], ["Hf", 0.1475, 0.7096, 0.9557], ["Hf", 0.1802, 0.0159, 0.4075], ["O", 0.649, 0.8966, 0.2492], ["O", 0.906, 0.6762, 0.672], ["O", 0.6932, 0.236, 0.3209], ["O", 0.6651, 0.3015, 0.0072], ["O", 0.9334, 0.4972, 0.8708], ["O", 0.6785, 0.8491, 0.7205], ["O", 0.4205, 0.8843, 0.7567], ["O", 0.2718, 0.4356, 0.5231], ["O", 0.4972, 0.0174, 0.5981], ["O", 0.8557, 0.2089, 0.9382], ["O", 0.801, 0.0068, 0.3657], ["Hf", 0.2982, 0.2312, 0.1615], ["Al", 0.5059, 0.6524, 0.6273], ["Al", 0.7373, 0.5253, 0.2096], ["Hf", 0.8474, 0.316, 0.3628], ["O", 0.9017, 0.8601, 0.5368], ["O", 0.5926, 0.0921, 0.0912], ["O", 0.7272, 0.0778, 0.6419], ["O", 0.4299, 0.5196, 0.6351], ["O", 0.9427, 0.0274, 0.6986], ["O", 0.2196, 0.1348, 0.8018], ["O", 0.7922, 0.5126, 0.0582], ["Hf", 0.5944, 0.9964, 0.7405], ["Al", 0.4735, 0.0428, 0.0101], ["O", 0.3574, 0.9416, 0.4291], ["O", 0.2614, 0.856, 0.9544], ["Al", 0.9865, 0.5845, 0.7641], ["Hf", 0.1868, 0.9712, 0.0807], ["Hf", 0.6236, 0.7842, 0.1055], ["Hf", 0.8379, 0.1495, 0.769], ["O", 0.5524, 0.6723, 0.9917], ["O", 0.0367, 0.0557, 0.4903], ["O", 0.2468, 0.7071, 0.6311], ["O", 0.4057, 0.2544, 0.6455]]}, "structure_after_r2scan": {"lattice_angstrom": [[11.641, 0.267, 0.016], [0.267, 11.565, 0.084], [0.016, 0.084, 11.104]], "sites_fractional": [["O", 0.1453, 0.9046, 0.6894], ["Hf", 0.1128, 0.0877, 0.6792], ["O", 0.2642, 0.0497, 0.5754], ["Hf", 0.9684, 0.1855, 0.0981], ["Hf", 0.933, 0.8539, 0.0725], ["O", 0.7067, 0.4513, 0.3588], ["O", 0.8285, 0.6738, 0.4353], ["Hf", 0.8101, 0.3929, 0.9266], ["Al", 0.428, 0.387, 0.5563], ["O", 0.7061, 0.0846, 0.865], ["O", 0.3205, 0.2912, 0.9954], ["O", 0.2773, 0.4083, 0.8], ["O", 0.4842, 0.4488, 0.9415], ["O", 0.3065, 0.6333, 0.8896], ["Hf", 0.3415, 0.2287, 0.8159], ["O", 0.5108, 0.8929, 0.9907], ["O", 0.9693, 0.6997, 0.996], ["Hf", 0.6759, 0.0787, 0.2551], ["O", 0.139, 0.54, 0.0151], ["O", 0.0957, 0.6802, 0.7831], ["O", 0.0653, 0.6685, 0.4646], ["Hf", 0.7089, 0.4478, 0.6313], ["O", 0.9428, 0.2239, 0.2669], ["Hf", 0.2447, 0.5366, 0.6749], ["O", 0.3474, 0.0551, 0.0897], ["O", 0.8094, 0.3313, 0.7359], ["Hf", 0.9932, 0.3372, 0.6119], ["Al", 0.7158, 0.1536, 0.0063], ["O", 0.8578, 0.451, 0.5329], ["Hf", 0.5584, 0.3673, 0.3369], ["O", 0.8068, 0.1035, 0.1288], ["Al", 0.5445, 0.3782, 0.0715], ["Hf", 0.4111, 0.1219, 0.4931], ["O", 0.0143, 0.9998, 0.0248], ["O", 0.4724, 0.2944, 0.1835], ["Hf", 0.9692, 0.5292, 0.0865], ["O", 0.879, 0.2238, 0.5225], ["O", 0.5881, 0.3684, 0.5509], ["O", 0.0689, 0.4848, 0.6716], ["O", 0.4556, 0.7621, 0.5258], ["Hf", 0.9567, 0.5589, 0.3994], ["O", 0.5071, 0.6687, 0.7772], ["Hf", 0.4171, 0.7799, 0.891], ["O", 0.0309, 0.6172, 0.2402], ["Hf", 0.8709, 0.0372, 0.5232], ["O", 0.4602, 0.505, 0.3957], ["Hf", 0.7885, 0.8145, 0.3346], ["Hf", 0.3011, 0.4703, 0.976], ["O", 0.8834, 0.4714, 0.2552], ["O", 0.2202, 0.3577, 0.2388], ["O", 0.1721, 0.9405, 0.2479], ["O", 0.1444, 0.1516, 0.1136], ["Hf", 0.7614, 0.7536, 0.6076], ["Hf", 0.2022, 0.3283, 0.4137], ["O", 0.5272, 0.06, 0.3582], ["O", 0.6844, 0.4921, 0.8167], ["O", 0.7681, 0.8512, 0.0403], ["O", 0.9622, 0.3557, 0.055], ["O", 0.1364, 0.2409, 0.5639], ["Hf", 0.0588, 0.779, 0.6102], ["O", 0.1538, 0.8525, 0.4643], ["O", 0.6682, 0.8361, 0.4708], ["O", 0.0068, 0.2239, 0.7482], ["O", 0.4193, 0.29, 0.4259], ["O", 0.9396, 0.8397, 0.2513], ["O", 0.3602, 0.5337, 0.1244], ["O", 0.2672, 0.1608, 0.3516], ["O", 0.1174, 0.8028, 0.1058], ["O", 0.0387, 0.3957, 0.4272], ["Hf", 0.5166, 0.8765, 0.3866], ["Hf", 0.1189, 0.7617, 0.3004], ["Hf", 0.4134, 0.6111, 0.2633], ["O", 0.5863, 0.4798, 0.1812], ["O", 0.4712, 0.1064, 0.8609], ["O", 0.4935, 0.762, 0.2471], ["O", 0.2678, 0.6856, 0.3037], ["O", 0.7265, 0.6843, 0.2205], ["O", 0.6535, 0.6152, 0.5999], ["Al", 0.5641, 0.5641, 0.8818], ["Hf", 0.3136, 0.8642, 0.599], ["Hf", 0.1505, 0.7063, 0.954], ["Hf", 0.1822, 0.0165, 0.4041], ["O", 0.6466, 0.9012, 0.2452], ["O", 0.9047, 0.676, 0.6781], ["O", 0.6941, 0.2362, 0.3294], ["O", 0.67, 0.3065, 0.0132], ["O", 0.9334, 0.5008, 0.8823], ["O", 0.6811, 0.8528, 0.7276], ["O", 0.4057, 0.8793, 0.7486], ["O", 0.2685, 0.4377, 0.528], ["O", 0.5096, 0.0189, 0.5918], ["O", 0.8567, 0.211, 0.9401], ["O", 0.7976, 0.0018, 0.3665], ["Hf", 0.3017, 0.2243, 0.1645], ["Al", 0.5021, 0.6456, 0.6207], ["Al", 0.7319, 0.5276, 0.2142], ["Hf", 0.8423, 0.3204, 0.3692], ["O", 0.8991, 0.8595, 0.5422], ["O", 0.5933, 0.0954, 0.087], ["O", 0.7315, 0.0826, 0.638], ["O", 0.4244, 0.5191, 0.6419], ["O", 0.9441, 0.0279, 0.7028], ["O", 0.2187, 0.1257, 0.8141], ["O", 0.7876, 0.5167, 0.0593], ["Hf", 0.6048, 0.0061, 0.7379], ["Al", 0.4774, 0.0422, 0.008], ["O", 0.3562, 0.942, 0.4236], ["O", 0.2615, 0.85, 0.9538], ["Al", 0.9866, 0.5803, 0.7678], ["Hf", 0.1871, 0.9744, 0.0724], ["Hf", 0.6253, 0.787, 0.1007], ["Hf", 0.8402, 0.1553, 0.7657], ["O", 0.5521, 0.671, 0.9958], ["O", 0.0389, 0.055, 0.4899], ["O", 0.2476, 0.7044, 0.6229], ["O", 0.3999, 0.2504, 0.6453]]}, "run_times": ["r²SCAN and HSE06 on the channel in our DFT code, 2 runs (3 to 12 atoms): 17 to 235 s each on 16 vCPUs (AMD EPYC, Intel Xeon).", "melt, quench and vibrations of the glass with PET-MAD, 6 runs (116 atoms): 1,861 to 2,797 s each on 4 vCPUs (AMD EPYC).", "r²SCAN relaxation of the glass in our DFT code, 6 runs (116 atoms): 190 to 754 s each on 16 vCPUs (AMD EPYC, Intel Xeon).", "levels of the glass in our DFT code, once with HSE06 and twice with dielectric-dependent PBE0, 6 runs (116 atoms): 586 to 992 s each on 16 vCPUs (AMD EPYC, Intel Xeon).", "melt and quench of the film with PET-MAD, 16 runs (157 atoms): 2,080 to 4,168 s each on 4 vCPUs (AMD EPYC).", "relaxation of the sheet on the film with PET-MAD and D3, 16 runs (193 atoms): 593 to 836 s each on 4 vCPUs (AMD EPYC).", "r²SCAN+rVV10 relaxation of the stack in our DFT code, 16 runs (193 atoms): 154 to 281 s each on 16 vCPUs (AMD EPYC, Intel Xeon)."]}